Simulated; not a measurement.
{"formula": "Bi3S4", "space_group": "R-3m", "property": "plasma frequency and Fermi velocity", "method": {"name": "r²SCAN+rVV10", "program": "The DFT code and BoltzTraP2 26.3.1", "known_error": "In our tests on 28 metals, its plasma frequencies missed the measured ones by 13% in the median and were mostly too high, most of all in the magnets Fe and FeSn, at 1.7 and 2.6 times the measured."}, "notes": ["BoltzTraP2 interpolated the bands from 338 irreducible k-points. The sums over the Fermi surface are at 300 K, without spin–orbit coupling. The plasma frequency is Drude's, unscreened. All electrons are taken to have one mean free path λ, which isn't calculated. Correlations that make electrons heavier are left out."], "values": {"plasma_frequency_eV": 2.95, "rms_fermi_velocity_1e5_m_per_s": 5.15, "resistivity_times_mean_free_path_1e-16_ohm_m2": 31.9, "lowest_plasma_frequency_eV": 0.99, "highest_plasma_frequency_eV": 3.54, "resistivity_times_mean_free_path_along_best_axis_1e-16_ohm_m2": 22.6, "resistivity_times_mean_free_path_along_worst_axis_1e-16_ohm_m2": 175}, "structure": {"cell": {"a": 4.179, "c": 36.36}, "sites": [["Bi", "3a", 0, 0, 0], ["Bi", "6c", 0, 0, 0.4282], ["S", "6c", 0, 0, 0.1298], ["S", "6c", 0, 0, 0.291]], "relaxed_in": "r²SCAN+rVV10", "starting_structure": "a calculated one from the Alexandria database"}, "ground_state": {"method": "r²SCAN+rVV10", "program": "dft", "energy_above_hull_meV_per_atom": 113, "magnetic_order": "none"}, "notes_on_the_results": {"notes": ["The plasma frequency is 3.54 eV in the ab plane and 0.99 along c, with a root mean square of 2.95. On their own k-mesh, these sums have 0.33 states per eV and atom at the Fermi level.", "The resistivity times λ is 22.6 × 10⁻¹⁶ Ω m² in the ab plane and 175 along c, with a harmonic mean of 31.9."]}, "run_times": {"this_property": ["r²SCAN+rVV10 single point with band energies (7 atoms, 338 k-points, bands at 49 k-points): 12 s on 4 vCPUs (AMD EPYC).", "r²SCAN+rVV10 single point with band energies, 4 runs (7 atoms, 338 k-points): from 6 s (bands at 130 k-points) to 13 s (bands at 320 k-points) on 16 vCPUs (AMD EPYC), summing to 42 s.", "BoltzTraP2, band interpolation and Boltzmann transport, 3 runs (7 atoms, 4 bands): from 3 s (130 irreducible k-points) to 6 s (338 irreducible k-points) on 4 vCPUs (AMD EPYC), summing to 13 s.", "Together these used 13 vCPU-minutes."]}}